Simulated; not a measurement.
{"formula": "Nb2Rh3Pd3", "space_group": "Pmmm", "property": "Bader charges", "method": {"name": "r²SCAN, with Bader's analysis of the density", "program": "our DFT code", "known_error": "In our tests on over 100 crystals, our DFT code's and VASP's mean charges of an element differed by 0.01 e in the median, and by about 0.3 e at most, in perchlorates, where our DFT code's match a calculation with all the electrons."}, "notes": ["A Bader charge is not an oxidation state: in a salt it's usually smaller, and in an alloy it also counts how the atoms share the space.", "Our own script averages the atoms' charges, and gives any maximum of the density on a bond between two like atoms of a non-metal or metalloid to those atoms.", "Electrons between the atoms, as in an electride, count as an atom's unless the density has a maximum there."], "values": {"mean_charges_e": {"Nb": 1.5, "Rh": -0.51, "Pd": -0.48}, "mean_basin_volumes_Å3": {"Nb": 12.4, "Rh": 15.8, "Pd": 15.5}}, "structure": {"cell": {"a": 3.912, "b": 3.971, "c": 7.65}, "sites": [["Nb", "2q", 0, 0, 0.2441], ["Rh", "1b", 0.5, 0, 0], ["Rh", "1d", 0.5, 0, 0.5], ["Rh", "1e", 0, 0.5, 0], ["Pd", "1g", 0, 0.5, 0.5], ["Pd", "2t", 0.5, 0.5, 0.2488]], "relaxed_in": "r²SCAN", "starting_structure": "a calculated one from the Alexandria database"}, "ground_state": {"method": "r²SCAN", "program": "our DFT code", "energy_above_hull_meV_per_atom": 39, "magnetic_order": "none"}, "run_times": {"this_property": ["Our DFT code, r²SCAN single point with Bader charges (8 atoms, 800 k-points): 34 s on 4 vCPUs (AMD EPYC)."]}}